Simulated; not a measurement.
{"formula": "Ca4GeSi", "space_group": "R-3m", "property": "band gap under pressure", "method": {"name": "r²SCAN, from cells of slightly less and more volume with the shape and atoms relaxed, at 0 K", "program": "dft", "known_error": "In our tests of r²SCAN on nine mostly stiff crystals without moments, the gap's dE/d ln V was on average 1.0 eV from the measured one and its dE/dP 7 meV per GPa, though a soft crystal's error per GPa can be many times that."}, "values": {"gap_slope_with_pressure_meV_per_GPa": -29.0, "gap_slope_with_log_volume_eV": 1.12, "least_direct_gap_slope_with_log_volume_eV": 1.13, "hydrostatic_bulk_modulus_GPa": 38.6}, "structure": {"cell": {"a": 5.068, "c": 24.827}, "sites": [["Ca", "6c", 0, 0, 0.1251], ["Ca", "6c", 0, 0, 0.3751], ["Ge", "3a", 0, 0, 0], ["Si", "3b", 0, 0, 0.5]], "relaxed_in": "r²SCAN", "starting_structure": "a guess, made by putting other elements into another crystal's structure, and relaxing or resizing it with learned potentials"}, "ground_state": {"method": "r²SCAN", "program": "dft", "energy_above_hull_meV_per_atom": 0, "band_gap_eV": 0.8, "magnetic_order": "none"}, "notes_on_the_results": {"notes": ["With 2% less and more volume (steps of 0.02 in ln V), and the shape and atoms relaxed, the pressure changes by +0.80 and −0.74 GPa, which is a bulk modulus of 38.6 GPa. Each 1% of volume changes a by 0.33% and c by 0.33%.", "The r²SCAN gap changes by −24 meV when squeezed and by +21 meV when stretched, so dE/d ln V is 1.12 eV and dE/dP is −29.0 meV per GPa.", "The gap stays direct, so the least direct gap has nearly the same slope.", "The remaining notes are on the crystal's structure and ground state.", "At its size, the gap in r²SCAN is typically 20 to 40% too narrow, by our tests, and can be under half the real one."]}, "run_times": {"this_property": ["r²SCAN relaxation in a fixed cell, 5 runs (6 atoms, 242 k-points): from 8 s (1 step) to 12 s (2 steps) on 4 vCPUs (AMD EPYC), summing to 51 s.", "r²SCAN single point with band energies, 3 runs (6 atoms, 108 k-points, bands at 28 k-points): 8 to 10 s each on 4 vCPUs (AMD EPYC), summing to 27 s.", "Together these used 5.2 vCPU-minutes."]}}